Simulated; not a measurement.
{"formula": "FeS2", "space_group": "Pa-3", "property": "sound speeds, the Debye temperature, and rough estimates of the thermal conductivity", "method": {"name": "Christoffel's equation for sound, starting from the crystal as relaxed in vdW-DF3-opt2", "program": "VASP 6.6.1", "run_in": "vdW-DF3-opt2", "by_quantity": ["Debye temperature, longitudinal speed of sound, transverse speed of sound: vdW-DF3-opt2, from the elastic constants"], "in_general": "The elastic constants, from strained cells in the ground state's own method, give the speeds and the Debye temperature. Cahill's model gives the conductivity of a glass, and Slack's formula a rough one for the crystal, with no scattering calculated and the anharmonicity guessed from Poisson's ratio. In our test on 51 measured crystals, with r²SCAN's elastic constants, Slack's was typically off by a factor of 2.6, either way. The ground state's own program gives the stresses. Our own scripts fit the elastic constants to them, and apply the published formulas."}, "structure": {"cell": {"a": 5.38}, "sites": [["Fe", "4a", 0, 0, 0], ["S", "8c", 0.3819, 0.3819, 0.3819]], "relaxed_in": "vdW-DF3-opt2", "starting_structure": "a measured one from the Crystallography Open Database"}, "values": {"longitudinal_sound_speed_of_a_polycrystal_in_km/s": 8.34, "shear_sound_speed_of_a_polycrystal_in_km/s": 5.27, "Debye_mean_of_the_sound_speeds_in_km/s": 5.76, "highest_sound_speed_in_any_direction_in_km/s": 9.06, "lowest_sound_speed_in_any_direction_in_km/s": 4.78, "acoustic_impedance_of_a_polycrystal_in_MRayl": 42.7, "Debye_temperature_from_the_elastic_constants_in_K": 730, "least_lattice_thermal_conductivity_at_300_K_by_Cahill's_model_in_W/(m_K)": 1.41, "lattice_thermal_conductivity_at_300_K_by_Slack's_formula_in_W/(m_K)": 57.2}, "notes_on_the_results": {"notes": ["Sound, from the elastic constants by VASP's vdW-DF3-opt2: in a polycrystal 8.34 km/s lengthwise and 5.27 in shear, from a bulk modulus of 166 GPa, a shear modulus of 142 GPa and a density of 5.12 g/cm³. Its acoustic impedance is 42.7 MRayl.", "The three waves' speeds in km/s are 9.06, 4.78 and 4.78 along a. Over all directions they range from 4.78 to 9.06.", "Debye temperature: 730 K, from a mean speed of 5.76 km/s, which is over the single crystal's directions and weights the slowest waves most.", "Cahill's model gives 1.41 W/(m K) at 300 K for the conductivity that its lattice would have as a glass, which is roughly the least that it could have.", "Slack's formula gives 57 W/(m K) at 300 K, for 12 atoms in the primitive cell and a Grüneisen parameter of 1.17, which is only guessed from Poisson's ratio, 0.17. No scattering of phonons was calculated."]}, "run_times": {"this_calculation": ["The learned potential PET-OMat, finite-difference Hessian to precondition DFT's relaxation, 2 runs (12 atoms): 8 s each on 4 vCPUs (AMD EPYC).", "VASP, vdW-DF3-opt2 relaxation in a fixed cell for the elastic constants, 2 runs (12 atoms, 11×11×11 k-mesh, 2 steps): 16 min each on 16 vCPUs (AMD EPYC).", "Together these used 8.6 vCPU-hours."]}}